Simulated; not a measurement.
{"fragment": "RhI", "formula": "RhI", "face": "Rh(111)", "about": "Part of a network of reactions for the thermal atomic layer deposition of Rh on itself. The slab was cut from the crystal at rev-vdW-DF2's lattice (a = 3.811 Å), and is 6.6 Å thick, with its lowest 50% of atoms held. In rev-vdW-DF2's tests of this slab with Cl, CO and an adatom, a finer k-mesh than the energies' moved an energy of adsorption by up to 0.01 eV (0.6%), a wider cell (where the site was the same) by 0.04 eV (2.1%), and more held layers by 0.06 eV (3.0%), where the percentages are of those energies' mean size. The clean slab has no moment in rev-vdW-DF2, but r²SCAN+rVV10 has a magnetic state that is 3 meV an atom lower, which isn't used.", "method": "Plane-wave PAW DFT. rev-vdW-DF2 made the structures and vibrations, from starts that learned potentials proposed, and r²SCAN+rVV10, optB88-vdW and RPBE are single points on those structures. optB88-vdW is close kin to rev-vdW-DF2, so their agreement shows little, and RPBE has no dispersion, so it binds large fragments too weakly. A star marks what is adsorbed. Each fragment is alone in its cell on a clean face, where a film that grows is crowded and rough. Energies are electronic, with no zero-point energy unless they say so. The slab is Rh64, with its lowest 32 atoms held, in a cell of 1.01 nm² by 22.5 Å, with a dipole correction. Its k-mesh is 2×2 shifted for structures and 3×3 shifted for energies, which are extrapolated from a Gaussian smearing of 0.2 eV. Each energy had a search for lower electronic states. rev-vdW-DF2's also tested for a magnet, and the other methods have spin only where it found one. Free molecules and solids were relaxed in rev-vdW-DF2 too, in cells and meshes of their own, and each method has one cutoff for them and the slab. Atoms count as bonded within 1.22 times the sum of their covalent radii plus 0.1 Å, and hollows of different stacking aren't told apart. Wavenumbers are with the slab held still, so by the reduced mass the stretch of a bond to one of its atoms is too low, by up to about half where that atom is much the lighter.", "search": "The learned potential PET-MAD relaxed 40 starts, which were made by docking it at random sites. It then tried 16 changes to the lowest. Another learned potential relaxed 48 more starts. DFT relaxed 5 of the proposed structures.", "known_errors": ["Against 9 binding energies of H, O and small molecules on Ru, Rh and Ir, derived from measurements, the mean absolute error was 0.33 eV (29% of the mean size) in rev-vdW-DF2, 0.49 (43%) in r²SCAN+rVV10, 0.33 (29%) in optB88-vdW and 0.29 (25%) in RPBE. In rev-vdW-DF2, all of them were too strong. RPBE's error is mostly that of NH₃ and two alkanes, which it binds too weakly or not at all. In rev-vdW-DF2, 7 differences between them of over 0.2 eV (0.61 on average) were 25% off, and 100% had the right sign. So rev-vdW-DF2 missed our pass mark (0.2 eV and 25%, with differences under 50% off and 85% right in sign). Trends between faces are barely tested. No measured case had a halogen, a precursor or a large ligand, or was on Mo or a compound.", "In all 26 whole reactions that were checked against tabulated enthalpies (of metal halides, carbonyls and RuO₄), all four methods put the way from the gaseous precursor to the film too far uphill, by a mean 1.6 to 1.9 eV a molecule (47% to 57% of the mean size). Their spread doesn't show this error, and how it's shared among the steps is unknown.", "A random 75 early fragments were searched again, about three times as hard and from another seed. In rev-vdW-DF2 that found a state over 0.1 eV lower (3% of a mean formation energy) in 6 of them, by at most 0.8 eV. The larger ones among them had had about 50 to 65 starts on PET-MAD, where later ones have 112."], "formation_energy_eV": {"reaction": "Rh(solid) + HI(g) → RhI* + 0.5 H2(g)", "rev-vdW-DF2": -0.76, "r²SCAN+rVV10": -0.94, "optB88-vdW": -0.79, "RPBE": -0.29, "range": "0.65 eV, 94% of their mean size (0.18 eV without RPBE)", "signs": "agree"}, "in_rev-vdW-DF2": {"bonded": "Rh to 3 Rh; I to 3 Rh", "bonds_to_the_slab_Å": {"Rh1–Rh(s)": [2.46, 2.51, 2.68], "I2–Rh(s)": [2.67, 2.68, 2.88]}, "own_bonds_Å": {"Rh1–I2": 2.68}, "bader_charge_e": 0.03, "bader_charges_e": {"Rh1": 0.01, "I2": 0.01}, "work_function_eV": {"clean": 5.43, "with_it": 4.82}, "d_band_centre_of_the_bonded_atoms_when_clean_eV": -1.77, "largest_move_of_a_slab_atom_Å": 0.08, "wavenumbers_cm-1": "44 63 88 104 131 176", "poses_and_their_eV_above_it_on_the_structures_mesh": [["Rh to 3 Rh; I to 3 Rh", 0.0], ["Rh to 3 Rh; I to 3 Rh", 0.06], ["Rh to 3 Rh; I to 1 Rh", 0.15]], "structure_Å": "Rh1 0.00 0.00 2.01; I2 1.38 2.28 2.25; Rh(s) -1.13 0.91 0.02; Rh(s) 0.30 -1.51 0.02; Rh(s) 1.63 0.80 0.04; Rh(s) 0.23 3.26 0.04; Rh(s) 2.99 3.21 0.05"}, "run_times": ["a search for a fragment's poses with the learned potential PET-MAD (66 atoms): 90 s on 16 vCPUs (AMD EPYC).", "relaxations with a learned potential, and not DFT (66 atoms): 3 s on one shared H100.", "rev-vdW-DF2 relaxation of a slab, 6 runs (64 to 66 atoms): 27 to 181 s each on 16 vCPUs (AMD EPYC).", "rev-vdW-DF2 single point on a slab, with a search for lower electronic states, 3 runs (64 to 66 atoms): 21 to 264 s each on 16 vCPUs (AMD EPYC).", "r²SCAN+rVV10 single point on a slab, with a search for lower electronic states, 2 runs (64 to 66 atoms): 103 to 187 s each on 16 vCPUs (AMD EPYC).", "optB88-vdW single point on a slab, with a search for lower electronic states, 2 runs (64 to 66 atoms): 43 to 65 s each on 16 vCPUs (AMD EPYC).", "RPBE single point on a slab, with a search for lower electronic states, 2 runs (64 to 66 atoms): 26 to 38 s each on 16 vCPUs (AMD EPYC).", "rev-vdW-DF2 force constants of an adsorbate by finite differences in the DFT code (66 atoms): 149 s on 16 vCPUs (AMD EPYC)."]}